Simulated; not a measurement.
{"formula": "MgZn2TeO6", "space_group": "C2/c", "property": "effective masses", "method": {"name": "r²SCAN without spin–orbit coupling or phonons, as the bare bands' conductivity masses, averaged over each edge's carriers at 300 K", "program": "The DFT code and BoltzTraP2 26.3.1", "known_error": "We have no test on bands as narrow as its holes', whose masses depend strongly on the functional, and whose real carriers often hop as small polarons, while in our tests the electrons' masses of 12 semiconductors were 8% off HSE06's."}, "notes": ["A carrier's mass is the harmonic mean over directions.", "The distance to the next band is the least at one k-point, among the states within 0.1 eV of the edge.", "Coordinates of k are in the reciprocal axes of the conventional cell.", "The remaining notes are on the crystal's structure and ground state.", "The gap of an oxide of Zn, Cd, In or tetravalent Sn in r²SCAN is often half the real one."], "caution": "The crystal's structure or ground state is in some doubt; see the notes after the results.", "structure": {"cell": {"a": 10.676, "b": 8.865, "c": 5.637, "beta": 110.11}, "sites": [["Mg", "4e", 0, 0.0944, 0.25], ["Zn", "8f", 0.2052, 0.4227, 0.1463], ["Te", "4e", 0, 0.7435, 0.25], ["O", "8f", 0.0877, 0.2493, 0.1061], ["O", "8f", 0.1054, 0.089, 0.6781], ["O", "8f", 0.1362, 0.4029, 0.7661]], "relaxed_in": "r²SCAN", "starting_structure": "a calculated one from the Alexandria database"}, "values": {"electron_mass_mₑ": 0.36, "electron_masses_by_direction_mₑ": {"at 10° from the normal to the bc plane": 0.32, "along b": 0.35, "at 10° from c": 0.42}, "electron_density_of_states_mass_mₑ": 0.35, "effective_density_of_conduction_states_at_300_K_per_cm3": 5.2e+18, "conduction_bottom_at": "Γ", "distance_to_the_next_conduction_band_eV": 1.93, "hole_mass_mₑ": 4.2, "hole_masses_by_direction_mₑ": {"along b": 3.0, "at 19° from [101]": 3.7, "at 17° from [10−1]": 9.8}, "hole_density_of_states_mass_mₑ": 4.4, "effective_density_of_valence_states_at_300_K_per_cm3": 2.3e+20, "valence_top_at": "zone-boundary point k = (1, 0, 0)", "distance_to_the_next_valence_band_eV": 0.0}, "ground_state": {"method": "r²SCAN", "program": "dft", "energy_above_hull_meV_per_atom": 89, "magnetic_order": "none"}, "notes_on_the_results": {"notes": ["The remaining notes are on the crystal's structure and ground state.", "The crystal lies 89 meV per atom above another structure of this formula, one built by analogy with a form of Zn₂CoTeO₆, in space group C2/c too but with its atoms arranged differently."]}, "run_times": {"this_property": ["r²SCAN single point with band energies, 6 runs (20 atoms, 36 k-points): from 8 s (bands at 51 k-points) to 21 s (bands at 298 k-points) on 16 vCPUs (AMD EPYC), summing to 91 s.", "BoltzTraP2, band interpolation and Boltzmann transport (20 atoms, 7 bands, 553 irreducible k-points): 40 s on 4 vCPUs (AMD EPYC).", "Together these used 27 vCPU-minutes."]}}